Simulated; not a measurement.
{"formula": "Sr7Sn(BO3)6", "space_group": "R-3", "property": "spin–orbit splittings at the band edges", "method": {"name": "r²SCAN with spin–orbit coupling", "program": "dft", "known_error": "In our tests on 11 semiconductors with no atom heavier than tellurium, r²SCAN's split-off energies were typically 5% under the measured ones (in Carrier and Wei, arXiv:cond-mat/0403409), while its gaps are usually too narrow, and its spin splittings have had only one test against measurement (Sakano et al., arXiv:1205.3005)."}, "notes": ["The bands, and so the gap, were made self-consistent with spin–orbit coupling, with no atom moved.", "The crystal has an inversion, which with time reversal keeps every level twofold, so no band's spins are split.", "Coordinates of k are in the reciprocal axes of the conventional cell.", "The remaining notes are on the crystal's structure and ground state.", "The gap in r²SCAN is typically 20 to 30% too narrow, by our tests."], "structure": {"cell": {"a": 12.474, "c": 9.245}, "sites": [["Sr", "3a", 0, 0, 0], ["Sr", "18f", 0.0349, 0.4643, 0.3068], ["Sn", "3b", 0, 0, 0.5], ["B", "18f", 0.0561, 0.1953, 0.2453], ["O", "18f", 0.0047, 0.2609, 0.191], ["O", "18f", 0.0294, 0.1559, 0.3903], ["O", "18f", 0.0363, 0.8644, 0.1684]], "relaxed_in": "r²SCAN", "starting_structure": "a calculated one from the Materials Cloud three-dimensional crystals database, as copied in the data set Massive Atomic Diversity"}, "values": {"r²SCAN_gap_without_the_coupling_eV": 4.57, "r²SCAN_gap_with_the_coupling_eV": 4.58, "valence_top_at": "near k = (0.42, 0.29, 0.25)", "conduction_bottom_at": "Γ", "valence_spin_splitting_meV": 0, "valence_spin_splitting_coefficient_α_eV_Å": 0, "conduction_spin_splitting_meV": 0, "conduction_spin_splitting_coefficient_α_eV_Å": 0}, "ground_state": {"method": "r²SCAN", "program": "dft", "energy_above_hull_meV_per_atom": 0, "magnetic_order": "none"}, "notes_on_the_results": {"notes": ["Without the coupling, neither edge is a threefold level that lies clear of the other bands, so no split-off energy is given."]}, "run_times": {"this_property": ["r²SCAN+SOC single point with band energies (32 atoms, 3×3×3 k-mesh, with a search for the band edges over many further k-points): 21 s on 16 vCPUs (AMD EPYC)."]}}